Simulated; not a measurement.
{"formula": "MgNb2O6", "space_group": "Pbcn", "property": "point defect", "of": {"defect": "F on O's site", "site": ["O", "8d", 0.0793, 0.1154, 0.5904]}, "method": {"name": "HSE06 supercell at one k-point, with the atoms relaxed from where r²SCAN left them after a search in PBEsol, and corrected for its size, with r²SCAN's changes of energy in a larger supercell of 288 atoms", "program": "VASP 6.6.1, with our DFT code for the band gap and the permittivities, and pydefect 0.10.1 for the correction", "known_error": "Twenty donors' levels were 0.13 eV from measured ones on average, but the eight deeper than 0.1 eV were 0.3 off and the worst 1.2; those tests had no larger supercell and no relaxation in the hybrid."}, "notes": ["Only the nearest neighbours are listed, so longer bonds may be left out. An element's sites are numbered in the order in which the structure lists them.", "In such a compound of Nb, HSE06's gap may be too wide as well as too narrow, and the levels' depths err with it.", "The remaining notes are on the crystal's structure and ground state.", "In a wide-gap oxide of Ti, V, Nb, Ta, Mo or W, the gap in r²SCAN is typically 0 to 15% below the measured edge of absorption, by our tests."], "values": {"host_band_gap_eV": 5.31, "stable_charges": [1, 0, -1], "transition_levels": [{"charges": "+1/0", "above_valence_band_eV": 3.86, "below_conduction_band_eV": 1.45}, {"charges": "0/-1", "above_valence_band_eV": 4.2, "below_conduction_band_eV": 1.11}], "capture_of_a_carrier": {"charge_before": 0, "captures": "hole", "zero_phonon_line_eV": 3.86, "relaxation_energy_eV": 1.06, "mean_phonon_energy_meV": 82, "huang_rhys_factor": 12.8, "classical_barrier_to_nonradiative_capture_eV": 1.86, "emission_peak_if_radiative_eV": 2.8, "emission_width_at_300_K_eV": 0.72}}, "structure": {"cell": {"a": 14.218, "b": 5.716, "c": 5.028}, "sites": [["Mg", "4c", 0, 0.1655, 0.25], ["Nb", "8d", 0.1597, 0.3161, 0.748], ["O", "8d", 0.0793, 0.1154, 0.5904], ["O", "8d", 0.0958, 0.3948, 0.0714], ["O", "8d", 0.2444, 0.375, 0.4202]], "relaxed_in": "r²SCAN", "starting_structure": "a measured one from the Crystallography Open Database"}, "ground_state": {"method": "r²SCAN", "program": "our DFT code", "energy_above_hull_meV_per_atom": 0, "magnetic_order": "none"}, "notes_on_the_results": {"notes": ["Charges from +1 to −1 were calculated, in a supercell of 144 atoms whose images lie 11.4 Å apart. There, at one mean-value k-point, away from Γ, VASP relaxed 36 defect structures with PBEsol, and then, with r²SCAN, the best at each charge that the defect held. A relaxation stops, often at its first step in the second functional, once it is predicted to gain under 4 meV more in the first or 8 meV in the second, and that gain is counted. One that runs out of steps may have up to 50 meV left. The size correction (after Kumagai and Oba) uses a static permittivity of 14 to 32 by axis. Each of three sites of O had its own search through the charges. The numbers here are for the site O1, on which the defect costs least in r²SCAN, to within 0.05 eV, at a charge of 0.", "VASP then relaxed the perfect cell and three of the defect's structures in HSE06, on the same lattice. The perfect cell's atoms moved by up to 0.03 Å, which gained 0.37 eV, and the defect's structures were given the same moves beforehand. The valence-band top is the perfect cell's highest level, moved by r²SCAN's step from its k-point to the true top. The gap of 5.31 eV is HSE06's by our DFT code on r²SCAN's structure, plus the 0.11 eV by which relaxing widened it at the cell's k-point.", "With r²SCAN, VASP also relaxed the states that are stable or nearly so in a larger supercell, of 288 atoms whose images lie 15.2 Å apart, and corrected them likewise. That changed their energies by 0.00 eV at +1, −0.02 eV at 0 and +0.01 eV at −1. HSE06 wasn't run in that cell, and its energies at those charges are given the same changes.", "As the Fermi level rises through the gap, the defect's charge goes from +1 to 0, then −1. (+1/0) lies 3.86 eV above the valence-band top and 1.45 eV below the conduction-band bottom. (0/−1) lies 4.20 eV above the valence-band top and 1.11 eV below the conduction-band bottom.", "Counting from the valence-band top, the study from r²SCAN's energies, in HSE06's gap of 5.20 eV on r²SCAN's structure, has (+1/0) at 3.96 eV; (0/−1) at 4.19 eV.", "At a charge of +1, it has 1 Nb at 2.05 Å and 2 Mg at 2.10 to 2.20 Å, where O had 1 Nb at 1.79 Å and 2 Mg at 2.08 to 2.13 Å. At a charge of 0, with one unpaired electron and 83% of the atoms' spin on one Nb, it has 2 Mg at 2.04 to 2.13 Å and 1 Nb at 2.11 Å, where O had 1 Nb at 1.79 Å and 2 Mg at 2.08 to 2.13 Å. At a charge of −1, it has 2 Mg at 2.04 to 2.10 Å and 1 Nb at 2.18 Å, where O had 1 Nb at 1.79 Å and 2 Mg at 2.08 to 2.13 Å.", "The defect's own relaxation in HSE06 gained 0.01 eV at +1, 0.08 eV at 0 and 0.02 eV at −1.", "At a charge of 0 the defect can capture a hole from the valence-band top, which frees 3.86 eV. The atoms then move, by 1.6 amu^½ Å in mass-weighted distance, and give 1.06 eV to phonons, so the emission peaks at 2.80 eV. Of that relaxation, 0.28 eV is the correction for the cell's size, mostly for the ions' polarisation beyond it. The motion and its forces are only those within the cell. By the forces that set off that motion, the phonons' mean energy is 82 meV, and so the Huang–Rhys factor is 13. That makes the band 0.69 eV wide at half its height in the cold, and 0.72 eV at 300 K. The two states' parabolas cross 1.9 eV up, which is the classical barrier to capture without light. Any error in HSE06's gap passes into these energies. Stiff modes rule the phonons' mean energy, so the Huang–Rhys factor is a lower bound. In our one test, HSE06 put the emission of C in GaN 0.6 eV too low.", "The levels on the other sites are only for information, and are from r²SCAN's energies in the first supercell, counted from HSE06's valence-band top. On O2 it costs 0.02 eV more in mid-gap, and has (+1/0) at 4.12 eV. On O3 it costs 0.19 eV more in mid-gap, and has (+1/0) at 4.24 eV."]}, "run_times": {"this_property": ["Our DFT code, r²SCAN single point (36 atoms, 24 k-points): 10 s on 4 vCPUs (AMD EPYC 9R45).", "Our DFT code, HSE06 single point with band energies (36 atoms, 18 k-points, bands at 6 k-points): 3.7 min on 16 vCPUs (AMD EPYC).", "Our DFT code, r²SCAN single point with band energies (36 atoms, 50 k-points, bands at 4 k-points): 7 s on 16 vCPUs (AMD EPYC).", "Our DFT code, r²SCAN DFPT Γ-point phonons, permittivity and Born charges with their ground state (36 atoms, 24 k-points, further k-points of its own for the field's response): 1.8 min on 16 vCPUs (Intel Xeon).", "pydefect, finite-size charge corrections, 39 runs: 2 to 5 s each on 4 vCPUs, summing to 96 s.", "Its runs, timed or not, include those on the perfect crystal, and the semilocal search for the defect's structures."]}}